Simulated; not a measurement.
{"material": "amorphous Co₆₀Y₂₂Fe₁₈", "nominal_atomic_percent": {"Co": 60.0, "Fe": 18.0, "Y": 22.0}, "how_its_cells_were_made": "The learned potential PET-OMat-S 1.0 cooled 4 melts of about 100 atoms (starting temperature 1600 to 1700 K) at 12 to 13 K/ps, with its pressure corrected to DFT's, to 45% of their starting temperature, and then to 300 K in a few ps. VASP, in r²SCAN at one k-point, with collinear spin from a ferromagnetic start, then relaxed each glass's atoms and volume at 0 K. So fast a quench leaves more disorder than a real glass has, and the composition may really crystallise or unmix.", "cell": "Number 3 of 4. One cell's values scatter about the glass's.", "atoms_in_the_cell": {"Co": 60, "Fe": 18, "Y": 22}, "structure": {"method": "A learned potential's quench, relaxed in r²SCAN by VASP.", "cubic_cell_side_angstrom": 11.534, "positions_angstrom": {"Co": [[5.83, 10.05, 0.74], [8.69, 5.83, 4.19], [9.0, 0.84, 3.39], [2.74, 6.43, 7.58], [6.0, 2.49, 5.29], [0.99, 10.07, 4.11], [1.04, 2.13, 1.64], [2.41, 3.13, 7.14], [6.59, 0.44, 3.86], [9.09, 3.79, 0.43], [2.1, 9.62, 11.17], [3.89, 11.17, 11.53], [0.38, 4.26, 7.11], [2.61, 0.77, 3.63], [10.43, 1.64, 11.28], [0.66, 7.75, 10.59], [10.32, 4.93, 5.67], [7.93, 10.11, 4.61], [2.83, 3.54, 2.99], [0.84, 5.81, 0.29], [4.57, 11.27, 2.51], [11.49, 3.69, 0.14], [4.47, 8.77, 10.82], [8.12, 4.04, 6.08], [4.85, 2.01, 3.27], [8.5, 6.37, 6.62], [10.25, 2.24, 2.07], [0.42, 2.02, 7.66], [9.67, 3.05, 4.39], [9.86, 11.32, 1.41], [8.47, 6.75, 9.0], [6.6, 5.44, 5.14], [8.56, 0.62, 7.94], [4.85, 3.52, 1.46], [4.6, 0.25, 5.02], [0.19, 11.15, 0.14], [8.16, 1.53, 5.39], [6.71, 6.62, 2.99], [3.36, 9.98, 4.04], [2.4, 3.97, 0.73], [2.03, 11.08, 1.63], [3.34, 10.1, 9.18], [4.65, 10.43, 7.34], [4.19, 5.63, 1.99], [4.92, 4.37, 3.89], [8.27, 1.46, 0.83], [10.5, 1.06, 9.06], [3.52, 2.61, 5.14], [8.68, 6.13, 1.65], [2.01, 5.99, 2.35], [4.44, 2.41, 10.99], [9.92, 10.09, 3.33], [4.85, 1.64, 7.12], [10.01, 8.08, 9.99], [5.64, 9.61, 5.48], [1.97, 8.1, 3.3], [6.11, 3.33, 9.32], [7.7, 5.06, 10.58], [7.19, 5.03, 8.12], [3.88, 2.71, 8.86]], "Fe": [[10.09, 6.0, 11.21], [5.86, 1.07, 1.08], [6.52, 5.32, 1.1], [2.72, 7.79, 9.42], [7.61, 10.85, 2.01], [0.11, 0.23, 2.8], [8.27, 1.94, 9.96], [3.32, 1.6, 1.43], [6.72, 3.1, 11.51], [9.87, 2.42, 6.74], [3.53, 9.23, 1.69], [7.28, 7.85, 5.08], [8.36, 8.36, 2.82], [5.96, 9.37, 3.09], [5.21, 7.6, 1.31], [2.75, 7.26, 0.53], [6.68, 0.05, 6.45], [7.16, 2.43, 7.49]], "Y": [[7.48, 3.37, 2.92], [2.43, 0.38, 6.72], [4.44, 7.26, 4.35], [1.86, 5.45, 5.16], [2.47, 8.78, 6.46], [7.51, 7.86, 11.37], [4.74, 4.57, 6.95], [5.8, 0.23, 9.49], [10.95, 4.94, 2.57], [9.82, 4.01, 8.98], [10.58, 7.84, 4.76], [4.73, 5.51, 10.56], [0.3, 10.12, 8.97], [8.89, 10.7, 10.59], [8.45, 9.19, 7.5], [0.66, 2.47, 4.67], [11.32, 8.57, 1.44], [5.47, 7.79, 7.99], [1.82, 1.38, 10.34], [1.77, 4.71, 9.48], [10.45, 11.33, 5.82], [11.29, 6.88, 7.92]]}}, "density": {"method": "The volume that VASP's r²SCAN gave after the learned potential's quench.", "known_error": "Against 31 measured amorphous metals it was 3% high on average, and its root-mean-square error in a change was 9%.", "g_per_cm3": 7.03}}